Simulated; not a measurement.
{"series": "the Si vacancy in a stack of Si₃N₄ on Si(001), by its depth at interface 2, Si(001) under Si₃N₄", "what_changes": "its depth, and with it the local bonds and strain, and the potential of any built-in field, which in a glass is an accident of this small cell", "about": "These values are gathered from the members' own records, and the series may have further members that aren't given here. A pair of members is compared in the methods that have both. The methods disagree on it if two put it in opposite orders, each by more than any stated margin, and it's otherwise too close to tell if one is within that margin. Signs are counted likewise. A percentage is null where the mean size is within the margin. Agreement between methods doesn't show that they're right.", "quantities": [{"quantity": "the level +2/+1, in eV over the valence edge of Si", "methods_and_checks": ["Plane-wave PAW DFT, with waves that fade out about a cutoff of 510 eV and end at 561, the one k-point (¼, ¼, ¼) and 0.01 eV of Gaussian smearing. The meta-GGA r²SCAN and the screened hybrid HSE06 each relaxed all the atoms, at a fixed lattice. Each cell is a periodic stack of 200 to 350 atoms or so, and a charge's images are corrected for in a model of layered dielectrics. Each charge has the lowest form that a search found near that site with the charge kept at the defect. Where a level lies outside the stack's gap, one of its charges is only metastable, and may lie several eV over a form that gives its carrier to the bands. A layer's band edges are calculated apart, in the same functional on a k-mesh, and lined up by the potential at its inner atoms. They are the bulk material's, and lack a thin layer's confinement, though a monolayer's are those of the lone sheet. A crystal's have r²SCAN's shift from spin–orbit coupling, which nothing else has, and a glass's lie in the tails of its bands. Against 10 measured levels of dangling bonds at Si and SiC under SiO₂, HSE06 was 0.58 eV off on average (28% of the gap). That failed our check, as it did no better between like cases than predicting no change. On Si its +1/0 levels were on average 0.31 eV too low (28%), and its 0/−1 levels 0.13 eV too high (12%). On SiC those of a C adatom over a second-layer C, which may not be the measured centre, were 2.01 eV too high (62%). Against 46 measured levels of main-group defects in bulk crystals, placed in the middle of such stacks' channels, HSE06 gave a value for 43, and was 0.13 eV off on average (7% of the gap). That missed our marks, but beat predicting no change between like cases. Against 24 measured levels of transition metals placed likewise, HSE06 was 0.18 eV off on average (13% of the gap). That passed our check. Against 9 measured levels in insulators, which are less surely assigned, HSE06 gave a value for 7, and was 0.54 eV off on average (8% of the insulator's calculated gap), mostly too low. That missed our marks, but beat predicting no change between like cases. Against 36 measured valence offsets at insulators, HSE06 was 0.73 eV off on average (36% of their size), mostly too low. That missed our marks, but beat predicting no change between like cases. HSE06's isotropic hyperfine couplings were a median of 22% from 9 measured ones. That missed our marks, but beat predicting no change between like cases."], "members": [{"member": "1.1 Å into the Si from interface 2, Si(001) under Si₃N₄ (at Si1, which was bonded to two N and two Si)", "note": "In HSE06 these two charges are never the lowest together. In HSE06 these atoms have left their sites in the clean stack, by up to 3.8 Å: in charge +2, Si11; in charge +1, Si13; in charge 0, −1 and −2, Si2, Si11 and Si13. The energies and levels of such a charge include that rearrangement. A cell of twice the area moves HSE06's energy of charge +1 by +0.17 eV, so the values aren't converged to better than that.", "HSE06": 1.98, "HISS": 2.18, "TASK": 1.6, "r²SCAN": 1.48}, {"member": "3.8 Å into the Si from interface 2, Si(001) under Si₃N₄ (at Si21, which was bonded to four Si)", "note": "In r²SCAN charge +2 lies 0.29 eV lower, by its relaxation alone, once the defect has moved to a site nearby, which isn't counted here. In HSE06 these atoms have left their sites in the clean stack, by up to 1.6 Å: in charge +2, +1, 0, −1 and −2, Si13. The energies and levels of such a charge include that rearrangement. A cell of twice the area moves HSE06's energy of charge +2 by +0.16 eV and +1 by +0.18 eV, so the values aren't converged to better than that.", "HSE06": -0.32, "HISS": -0.27, "TASK": -0.52, "r²SCAN": -0.38}, {"member": "9.3 Å into the Si from interface 2, Si(001) under Si₃N₄ (at Si59, which was bonded to four Si)", "note": "In r²SCAN charge +2 lies 0.15 eV lower, by its relaxation alone, once the defect has moved to a site nearby, which isn't counted here. In r²SCAN charge +1 lies 0.28 eV lower, by its relaxation alone, once the defect has moved to a site nearby, which isn't counted here. In r²SCAN charge 0 lies 0.34 eV lower, by its relaxation alone, once the defect has moved to a site nearby, which isn't counted here. In r²SCAN charge −1 lies 0.28 eV lower, by its relaxation alone, once the defect has moved to a site nearby, which isn't counted here. In HSE06's charge −1 a neighbouring Si has moved into the vacant site and left its own, which makes another defect. So a level between such a charge and another joins two different defects.", "HSE06": 0.0, "HISS": 0.11, "r²SCAN": -0.15}]}, {"quantity": "the level +1/0, in eV over the valence edge of Si", "methods_and_checks": ["Plane-wave PAW DFT, with waves that fade out about a cutoff of 510 eV and end at 561, the one k-point (¼, ¼, ¼) and 0.01 eV of Gaussian smearing. The meta-GGA r²SCAN and the screened hybrid HSE06 each relaxed all the atoms, at a fixed lattice. Each cell is a periodic stack of 200 to 350 atoms or so, and a charge's images are corrected for in a model of layered dielectrics. Each charge has the lowest form that a search found near that site with the charge kept at the defect. Where a level lies outside the stack's gap, one of its charges is only metastable, and may lie several eV over a form that gives its carrier to the bands. A layer's band edges are calculated apart, in the same functional on a k-mesh, and lined up by the potential at its inner atoms. They are the bulk material's, and lack a thin layer's confinement, though a monolayer's are those of the lone sheet. A crystal's have r²SCAN's shift from spin–orbit coupling, which nothing else has, and a glass's lie in the tails of its bands. Against 10 measured levels of dangling bonds at Si and SiC under SiO₂, HSE06 was 0.58 eV off on average (28% of the gap). That failed our check, as it did no better between like cases than predicting no change. On Si its +1/0 levels were on average 0.31 eV too low (28%), and its 0/−1 levels 0.13 eV too high (12%). On SiC those of a C adatom over a second-layer C, which may not be the measured centre, were 2.01 eV too high (62%). Against 46 measured levels of main-group defects in bulk crystals, placed in the middle of such stacks' channels, HSE06 gave a value for 43, and was 0.13 eV off on average (7% of the gap). That missed our marks, but beat predicting no change between like cases. Against 24 measured levels of transition metals placed likewise, HSE06 was 0.18 eV off on average (13% of the gap). That passed our check. Against 9 measured levels in insulators, which are less surely assigned, HSE06 gave a value for 7, and was 0.54 eV off on average (8% of the insulator's calculated gap), mostly too low. That missed our marks, but beat predicting no change between like cases. Against 36 measured valence offsets at insulators, HSE06 was 0.73 eV off on average (36% of their size), mostly too low. That missed our marks, but beat predicting no change between like cases. HSE06's isotropic hyperfine couplings were a median of 22% from 9 measured ones. That missed our marks, but beat predicting no change between like cases."], "members": [{"member": "1.1 Å into the Si from interface 2, Si(001) under Si₃N₄ (at Si1, which was bonded to two N and two Si)", "note": "In HSE06 these two charges are never the lowest together. In HSE06 these atoms have left their sites in the clean stack, by up to 3.8 Å: in charge +2, Si11; in charge +1, Si13; in charge 0, −1 and −2, Si2, Si11 and Si13. The energies and levels of such a charge include that rearrangement. A cell of twice the area moves HSE06's energy of charge +1 by +0.17 eV, so the values aren't converged to better than that.", "HSE06": -0.54, "HISS": -0.35, "TASK": -0.71, "r²SCAN": -0.59}, {"member": "3.8 Å into the Si from interface 2, Si(001) under Si₃N₄ (at Si21, which was bonded to four Si)", "note": "In r²SCAN charge +2 lies 0.29 eV lower, by its relaxation alone, once the defect has moved to a site nearby, which isn't counted here. In HSE06 these atoms have left their sites in the clean stack, by up to 1.6 Å: in charge +2, +1, 0, −1 and −2, Si13. The energies and levels of such a charge include that rearrangement. A cell of twice the area moves HSE06's energy of charge +2 by +0.16 eV and +1 by +0.18 eV, so the values aren't converged to better than that.", "HSE06": -0.04, "HISS": 0.14, "TASK": -0.36, "r²SCAN": -0.2}, {"member": "9.3 Å into the Si from interface 2, Si(001) under Si₃N₄ (at Si59, which was bonded to four Si)", "note": "In r²SCAN charge +2 lies 0.15 eV lower, by its relaxation alone, once the defect has moved to a site nearby, which isn't counted here. In r²SCAN charge +1 lies 0.28 eV lower, by its relaxation alone, once the defect has moved to a site nearby, which isn't counted here. In r²SCAN charge 0 lies 0.34 eV lower, by its relaxation alone, once the defect has moved to a site nearby, which isn't counted here. In r²SCAN charge −1 lies 0.28 eV lower, by its relaxation alone, once the defect has moved to a site nearby, which isn't counted here. In HSE06's charge −1 a neighbouring Si has moved into the vacant site and left its own, which makes another defect. So a level between such a charge and another joins two different defects.", "r²SCAN": 0.01}]}, {"quantity": "the level 0/−1, in eV over the valence edge of Si", "methods_and_checks": ["Plane-wave PAW DFT, with waves that fade out about a cutoff of 510 eV and end at 561, the one k-point (¼, ¼, ¼) and 0.01 eV of Gaussian smearing. The meta-GGA r²SCAN and the screened hybrid HSE06 each relaxed all the atoms, at a fixed lattice. Each cell is a periodic stack of 200 to 350 atoms or so, and a charge's images are corrected for in a model of layered dielectrics. Each charge has the lowest form that a search found near that site with the charge kept at the defect. Where a level lies outside the stack's gap, one of its charges is only metastable, and may lie several eV over a form that gives its carrier to the bands. A layer's band edges are calculated apart, in the same functional on a k-mesh, and lined up by the potential at its inner atoms. They are the bulk material's, and lack a thin layer's confinement, though a monolayer's are those of the lone sheet. A crystal's have r²SCAN's shift from spin–orbit coupling, which nothing else has, and a glass's lie in the tails of its bands. Against 10 measured levels of dangling bonds at Si and SiC under SiO₂, HSE06 was 0.58 eV off on average (28% of the gap). That failed our check, as it did no better between like cases than predicting no change. On Si its +1/0 levels were on average 0.31 eV too low (28%), and its 0/−1 levels 0.13 eV too high (12%). On SiC those of a C adatom over a second-layer C, which may not be the measured centre, were 2.01 eV too high (62%). Against 46 measured levels of main-group defects in bulk crystals, placed in the middle of such stacks' channels, HSE06 gave a value for 43, and was 0.13 eV off on average (7% of the gap). That missed our marks, but beat predicting no change between like cases. Against 24 measured levels of transition metals placed likewise, HSE06 was 0.18 eV off on average (13% of the gap). That passed our check. Against 9 measured levels in insulators, which are less surely assigned, HSE06 gave a value for 7, and was 0.54 eV off on average (8% of the insulator's calculated gap), mostly too low. That missed our marks, but beat predicting no change between like cases. Against 36 measured valence offsets at insulators, HSE06 was 0.73 eV off on average (36% of their size), mostly too low. That missed our marks, but beat predicting no change between like cases. HSE06's isotropic hyperfine couplings were a median of 22% from 9 measured ones. That missed our marks, but beat predicting no change between like cases."], "members": [{"member": "1.1 Å into the Si from interface 2, Si(001) under Si₃N₄ (at Si1, which was bonded to two N and two Si)", "note": "In HSE06 these two charges are never the lowest together. In HSE06 these atoms have left their sites in the clean stack, by up to 3.8 Å: in charge +2, Si11; in charge +1, Si13; in charge 0, −1 and −2, Si2, Si11 and Si13. The energies and levels of such a charge include that rearrangement. A cell of twice the area moves HSE06's energy of charge +1 by +0.17 eV, so the values aren't converged to better than that.", "HSE06": 0.52, "HISS": 0.69, "r²SCAN": 0.21}, {"member": "2.5 Å into the Si from interface 2, Si(001) under Si₃N₄ (at Si16, which was bonded to four Si)", "note": "In HSE06 these atoms have left their sites in the clean stack, by up to 2.2 Å: in charge 0 and −1, N214. The energies and levels of such a charge include that rearrangement. In HSE06's charge 0 and −1 the defect's rebonding has left Si194 short of a bond, about 5 Å away and 1.7 Å into the amorphous Si₃N₄ from interface 2, Si(001) under Si₃N₄. A carrier on such an atom counts as staying at the defect, but the place given and the model of the images don't follow it there. A cell of twice the area moves HSE06's energy of charge −1 by +0.18 eV, so the values aren't converged to better than that.", "HSE06": 1.14, "HISS": 1.38, "TASK": 0.94, "r²SCAN": 0.81}, {"member": "3.8 Å into the Si from interface 2, Si(001) under Si₃N₄ (at Si21, which was bonded to four Si)", "note": "In r²SCAN charge +2 lies 0.29 eV lower, by its relaxation alone, once the defect has moved to a site nearby, which isn't counted here. In HSE06 these atoms have left their sites in the clean stack, by up to 1.6 Å: in charge +2, +1, 0, −1 and −2, Si13. The energies and levels of such a charge include that rearrangement. A cell of twice the area moves HSE06's energy of charge +2 by +0.16 eV and +1 by +0.18 eV, so the values aren't converged to better than that.", "HSE06": 0.68, "TASK": 0.49, "r²SCAN": 0.47}, {"member": "5.5 Å into the Si from interface 2, Si(001) under Si₃N₄ (at Si32, which was bonded to four Si)", "HSE06": 1.07, "HISS": 1.33, "TASK": 0.94, "r²SCAN": 0.78}, {"member": "9.3 Å into the Si from interface 2, Si(001) under Si₃N₄ (at Si59, which was bonded to four Si)", "note": "In r²SCAN charge +2 lies 0.15 eV lower, by its relaxation alone, once the defect has moved to a site nearby, which isn't counted here. In r²SCAN charge +1 lies 0.28 eV lower, by its relaxation alone, once the defect has moved to a site nearby, which isn't counted here. In r²SCAN charge 0 lies 0.34 eV lower, by its relaxation alone, once the defect has moved to a site nearby, which isn't counted here. In r²SCAN charge −1 lies 0.28 eV lower, by its relaxation alone, once the defect has moved to a site nearby, which isn't counted here. In HSE06's charge −1 a neighbouring Si has moved into the vacant site and left its own, which makes another defect. So a level between such a charge and another joins two different defects.", "HSE06": 0.7, "HISS": 0.86, "TASK": 0.54, "r²SCAN": 0.48}]}, {"quantity": "the level −1/−2, in eV over the valence edge of Si", "methods_and_checks": ["Plane-wave PAW DFT, with waves that fade out about a cutoff of 510 eV and end at 561, the one k-point (¼, ¼, ¼) and 0.01 eV of Gaussian smearing. The meta-GGA r²SCAN and the screened hybrid HSE06 each relaxed all the atoms, at a fixed lattice. Each cell is a periodic stack of 200 to 350 atoms or so, and a charge's images are corrected for in a model of layered dielectrics. Each charge has the lowest form that a search found near that site with the charge kept at the defect. Where a level lies outside the stack's gap, one of its charges is only metastable, and may lie several eV over a form that gives its carrier to the bands. A layer's band edges are calculated apart, in the same functional on a k-mesh, and lined up by the potential at its inner atoms. They are the bulk material's, and lack a thin layer's confinement, though a monolayer's are those of the lone sheet. A crystal's have r²SCAN's shift from spin–orbit coupling, which nothing else has, and a glass's lie in the tails of its bands. Against 10 measured levels of dangling bonds at Si and SiC under SiO₂, HSE06 was 0.58 eV off on average (28% of the gap). That failed our check, as it did no better between like cases than predicting no change. On Si its +1/0 levels were on average 0.31 eV too low (28%), and its 0/−1 levels 0.13 eV too high (12%). On SiC those of a C adatom over a second-layer C, which may not be the measured centre, were 2.01 eV too high (62%). Against 46 measured levels of main-group defects in bulk crystals, placed in the middle of such stacks' channels, HSE06 gave a value for 43, and was 0.13 eV off on average (7% of the gap). That missed our marks, but beat predicting no change between like cases. Against 24 measured levels of transition metals placed likewise, HSE06 was 0.18 eV off on average (13% of the gap). That passed our check. Against 9 measured levels in insulators, which are less surely assigned, HSE06 gave a value for 7, and was 0.54 eV off on average (8% of the insulator's calculated gap), mostly too low. That missed our marks, but beat predicting no change between like cases. Against 36 measured valence offsets at insulators, HSE06 was 0.73 eV off on average (36% of their size), mostly too low. That missed our marks, but beat predicting no change between like cases. HSE06's isotropic hyperfine couplings were a median of 22% from 9 measured ones. That missed our marks, but beat predicting no change between like cases."], "members": [{"member": "1.1 Å into the Si from interface 2, Si(001) under Si₃N₄ (at Si1, which was bonded to two N and two Si)", "note": "In HSE06 these atoms have left their sites in the clean stack, by up to 3.8 Å: in charge +2, Si11; in charge +1, Si13; in charge 0, −1 and −2, Si2, Si11 and Si13. The energies and levels of such a charge include that rearrangement. A cell of twice the area moves HSE06's energy of charge +1 by +0.17 eV, so the values aren't converged to better than that.", "HSE06": 0.87, "HISS": 1.21, "TASK": 0.71, "r²SCAN": 0.63}, {"member": "3.8 Å into the Si from interface 2, Si(001) under Si₃N₄ (at Si21, which was bonded to four Si)", "note": "In r²SCAN charge +2 lies 0.29 eV lower, by its relaxation alone, once the defect has moved to a site nearby, which isn't counted here. In HSE06 these atoms have left their sites in the clean stack, by up to 1.6 Å: in charge +2, +1, 0, −1 and −2, Si13. The energies and levels of such a charge include that rearrangement. A cell of twice the area moves HSE06's energy of charge +2 by +0.16 eV and +1 by +0.18 eV, so the values aren't converged to better than that.", "HSE06": 1.27, "HISS": 1.62, "TASK": 1.17, "r²SCAN": 1.02}, {"member": "5.5 Å into the Si from interface 2, Si(001) under Si₃N₄ (at Si32, which was bonded to four Si)", "HSE06": 1.3, "HISS": 1.66, "TASK": 1.16, "r²SCAN": 1.05}, {"member": "9.3 Å into the Si from interface 2, Si(001) under Si₃N₄ (at Si59, which was bonded to four Si)", "note": "In r²SCAN charge +2 lies 0.15 eV lower, by its relaxation alone, once the defect has moved to a site nearby, which isn't counted here. In r²SCAN charge +1 lies 0.28 eV lower, by its relaxation alone, once the defect has moved to a site nearby, which isn't counted here. In r²SCAN charge 0 lies 0.34 eV lower, by its relaxation alone, once the defect has moved to a site nearby, which isn't counted here. In r²SCAN charge −1 lies 0.28 eV lower, by its relaxation alone, once the defect has moved to a site nearby, which isn't counted here. In HSE06's charge −1 a neighbouring Si has moved into the vacant site and left its own, which makes another defect. So a level between such a charge and another joins two different defects.", "r²SCAN": 0.7}]}, {"quantity": "the formation energy of charge +2, in eV, with atoms exchanged with their elements and the Fermi level at the valence edge of Si", "methods_and_checks": ["Plane-wave PAW DFT, with waves that fade out about a cutoff of 510 eV and end at 561, the one k-point (¼, ¼, ¼) and 0.01 eV of Gaussian smearing. The meta-GGA r²SCAN and the screened hybrid HSE06 each relaxed all the atoms, at a fixed lattice. Each cell is a periodic stack of 200 to 350 atoms or so, and a charge's images are corrected for in a model of layered dielectrics. Each charge has the lowest form that a search found near that site with the charge kept at the defect. Where a level lies outside the stack's gap, one of its charges is only metastable, and may lie several eV over a form that gives its carrier to the bands. A layer's band edges are calculated apart, in the same functional on a k-mesh, and lined up by the potential at its inner atoms. They are the bulk material's, and lack a thin layer's confinement, though a monolayer's are those of the lone sheet. A crystal's have r²SCAN's shift from spin–orbit coupling, which nothing else has, and a glass's lie in the tails of its bands. Against 10 measured levels of dangling bonds at Si and SiC under SiO₂, HSE06 was 0.58 eV off on average (28% of the gap). That failed our check, as it did no better between like cases than predicting no change. On Si its +1/0 levels were on average 0.31 eV too low (28%), and its 0/−1 levels 0.13 eV too high (12%). On SiC those of a C adatom over a second-layer C, which may not be the measured centre, were 2.01 eV too high (62%). Against 46 measured levels of main-group defects in bulk crystals, placed in the middle of such stacks' channels, HSE06 gave a value for 43, and was 0.13 eV off on average (7% of the gap). That missed our marks, but beat predicting no change between like cases. Against 24 measured levels of transition metals placed likewise, HSE06 was 0.18 eV off on average (13% of the gap). That passed our check. Against 9 measured levels in insulators, which are less surely assigned, HSE06 gave a value for 7, and was 0.54 eV off on average (8% of the insulator's calculated gap), mostly too low. That missed our marks, but beat predicting no change between like cases. Against 36 measured valence offsets at insulators, HSE06 was 0.73 eV off on average (36% of their size), mostly too low. That missed our marks, but beat predicting no change between like cases. HSE06's isotropic hyperfine couplings were a median of 22% from 9 measured ones. That missed our marks, but beat predicting no change between like cases."], "members": [{"member": "1.1 Å into the Si from interface 2, Si(001) under Si₃N₄ (at Si1, which was bonded to two N and two Si)", "note": "In HSE06 these atoms have left their sites in the clean stack, by up to 3.8 Å: in charge +2, Si11; in charge +1, Si13; in charge 0, −1 and −2, Si2, Si11 and Si13. The energies and levels of such a charge include that rearrangement. A cell of twice the area moves HSE06's energy of charge +1 by +0.17 eV, so the values aren't converged to better than that.", "HSE06": 1.44, "HISS": 1.34, "r²SCAN": 1.96}, {"member": "3.8 Å into the Si from interface 2, Si(001) under Si₃N₄ (at Si21, which was bonded to four Si)", "note": "In r²SCAN charge +2 lies 0.29 eV lower, by its relaxation alone, once the defect has moved to a site nearby, which isn't counted here. In HSE06 these atoms have left their sites in the clean stack, by up to 1.6 Å: in charge +2, +1, 0, −1 and −2, Si13. The energies and levels of such a charge include that rearrangement. A cell of twice the area moves HSE06's energy of charge +2 by +0.16 eV and +1 by +0.18 eV, so the values aren't converged to better than that.", "HSE06": 3.6, "HISS": 3.69, "r²SCAN": 3.68}, {"member": "9.3 Å into the Si from interface 2, Si(001) under Si₃N₄ (at Si59, which was bonded to four Si)", "note": "In r²SCAN charge +2 lies 0.15 eV lower, by its relaxation alone, once the defect has moved to a site nearby, which isn't counted here. In r²SCAN charge +1 lies 0.28 eV lower, by its relaxation alone, once the defect has moved to a site nearby, which isn't counted here. In r²SCAN charge 0 lies 0.34 eV lower, by its relaxation alone, once the defect has moved to a site nearby, which isn't counted here. In r²SCAN charge −1 lies 0.28 eV lower, by its relaxation alone, once the defect has moved to a site nearby, which isn't counted here. In HSE06's charge −1 a neighbouring Si has moved into the vacant site and left its own, which makes another defect. So a level between such a charge and another joins two different defects.", "HSE06": 4.03, "HISS": 4.15, "r²SCAN": 4.09}], "agreement": {"margin": 0.05, "all methods": {"on_each_member's_sign": {"agree": 3, "disagree": 0}, "on_each_pair's_order": {"agree": 3, "disagree": 0}}, "HISS against HSE06": {"on_each_member's_sign": {"agree": 3, "disagree": 0}, "on_each_pair's_order": {"agree": 3, "disagree": 0}, "mean_difference": 0.0367, "mean_absolute_difference_as_percent_of_the_mean_size": 3.4, "mean_absolute_difference_in_changes_between_members_as_percent_of_their_mean_size": 8.5}, "r²SCAN against HSE06": {"on_each_member's_sign": {"agree": 3, "disagree": 0}, "on_each_pair's_order": {"agree": 3, "disagree": 0}, "mean_difference": 0.22, "mean_absolute_difference_as_percent_of_the_mean_size": 7.3, "mean_absolute_difference_in_changes_between_members_as_percent_of_their_mean_size": 17.8}}}, {"quantity": "the formation energy of charge +1, in eV, with atoms exchanged with their elements and the Fermi level at the valence edge of Si", "methods_and_checks": ["Plane-wave PAW DFT, with waves that fade out about a cutoff of 510 eV and end at 561, the one k-point (¼, ¼, ¼) and 0.01 eV of Gaussian smearing. The meta-GGA r²SCAN and the screened hybrid HSE06 each relaxed all the atoms, at a fixed lattice. Each cell is a periodic stack of 200 to 350 atoms or so, and a charge's images are corrected for in a model of layered dielectrics. Each charge has the lowest form that a search found near that site with the charge kept at the defect. Where a level lies outside the stack's gap, one of its charges is only metastable, and may lie several eV over a form that gives its carrier to the bands. A layer's band edges are calculated apart, in the same functional on a k-mesh, and lined up by the potential at its inner atoms. They are the bulk material's, and lack a thin layer's confinement, though a monolayer's are those of the lone sheet. A crystal's have r²SCAN's shift from spin–orbit coupling, which nothing else has, and a glass's lie in the tails of its bands. Against 10 measured levels of dangling bonds at Si and SiC under SiO₂, HSE06 was 0.58 eV off on average (28% of the gap). That failed our check, as it did no better between like cases than predicting no change. On Si its +1/0 levels were on average 0.31 eV too low (28%), and its 0/−1 levels 0.13 eV too high (12%). On SiC those of a C adatom over a second-layer C, which may not be the measured centre, were 2.01 eV too high (62%). Against 46 measured levels of main-group defects in bulk crystals, placed in the middle of such stacks' channels, HSE06 gave a value for 43, and was 0.13 eV off on average (7% of the gap). That missed our marks, but beat predicting no change between like cases. Against 24 measured levels of transition metals placed likewise, HSE06 was 0.18 eV off on average (13% of the gap). That passed our check. Against 9 measured levels in insulators, which are less surely assigned, HSE06 gave a value for 7, and was 0.54 eV off on average (8% of the insulator's calculated gap), mostly too low. That missed our marks, but beat predicting no change between like cases. Against 36 measured valence offsets at insulators, HSE06 was 0.73 eV off on average (36% of their size), mostly too low. That missed our marks, but beat predicting no change between like cases. HSE06's isotropic hyperfine couplings were a median of 22% from 9 measured ones. That missed our marks, but beat predicting no change between like cases."], "members": [{"member": "1.1 Å into the Si from interface 2, Si(001) under Si₃N₄ (at Si1, which was bonded to two N and two Si)", "note": "In HSE06 these atoms have left their sites in the clean stack, by up to 3.8 Å: in charge +2, Si11; in charge +1, Si13; in charge 0, −1 and −2, Si2, Si11 and Si13. The energies and levels of such a charge include that rearrangement. A cell of twice the area moves HSE06's energy of charge +1 by +0.17 eV, so the values aren't converged to better than that.", "HSE06": 3.43, "HISS": 3.52, "r²SCAN": 3.44}, {"member": "3.8 Å into the Si from interface 2, Si(001) under Si₃N₄ (at Si21, which was bonded to four Si)", "note": "In r²SCAN charge +2 lies 0.29 eV lower, by its relaxation alone, once the defect has moved to a site nearby, which isn't counted here. In HSE06 these atoms have left their sites in the clean stack, by up to 1.6 Å: in charge +2, +1, 0, −1 and −2, Si13. The energies and levels of such a charge include that rearrangement. A cell of twice the area moves HSE06's energy of charge +2 by +0.16 eV and +1 by +0.18 eV, so the values aren't converged to better than that.", "HSE06": 3.29, "HISS": 3.42, "r²SCAN": 3.3}, {"member": "9.3 Å into the Si from interface 2, Si(001) under Si₃N₄ (at Si59, which was bonded to four Si)", "note": "In r²SCAN charge +2 lies 0.15 eV lower, by its relaxation alone, once the defect has moved to a site nearby, which isn't counted here. In r²SCAN charge +1 lies 0.28 eV lower, by its relaxation alone, once the defect has moved to a site nearby, which isn't counted here. In r²SCAN charge 0 lies 0.34 eV lower, by its relaxation alone, once the defect has moved to a site nearby, which isn't counted here. In r²SCAN charge −1 lies 0.28 eV lower, by its relaxation alone, once the defect has moved to a site nearby, which isn't counted here. In HSE06's charge −1 a neighbouring Si has moved into the vacant site and left its own, which makes another defect. So a level between such a charge and another joins two different defects.", "HSE06": 4.03, "HISS": 4.26, "r²SCAN": 3.94}], "agreement": {"margin": 0.05, "all methods": {"on_each_member's_sign": {"agree": 3, "disagree": 0}, "on_each_pair's_order": {"agree": 3, "disagree": 0}}, "HISS against HSE06": {"on_each_member's_sign": {"agree": 3, "disagree": 0}, "on_each_pair's_order": {"agree": 3, "disagree": 0}, "mean_difference": 0.15, "mean_absolute_difference_as_percent_of_the_mean_size": 4.2, "mean_absolute_difference_in_changes_between_members_as_percent_of_their_mean_size": 18.9}, "r²SCAN against HSE06": {"on_each_member's_sign": {"agree": 3, "disagree": 0}, "on_each_pair's_order": {"agree": 3, "disagree": 0}, "mean_difference": -0.0233, "mean_absolute_difference_as_percent_of_the_mean_size": 1.0, "mean_absolute_difference_in_changes_between_members_as_percent_of_their_mean_size": 13.5}}}, {"quantity": "the formation energy of charge 0, in eV, with atoms exchanged with their elements", "methods_and_checks": ["Plane-wave PAW DFT, with waves that fade out about a cutoff of 510 eV and end at 561, the one k-point (¼, ¼, ¼) and 0.01 eV of Gaussian smearing. The meta-GGA r²SCAN and the screened hybrid HSE06 each relaxed all the atoms, at a fixed lattice. Each cell is a periodic stack of 200 to 350 atoms or so, and a charge's images are corrected for in a model of layered dielectrics. Each charge has the lowest form that a search found near that site with the charge kept at the defect. Where a level lies outside the stack's gap, one of its charges is only metastable, and may lie several eV over a form that gives its carrier to the bands. A layer's band edges are calculated apart, in the same functional on a k-mesh, and lined up by the potential at its inner atoms. They are the bulk material's, and lack a thin layer's confinement, though a monolayer's are those of the lone sheet. A crystal's have r²SCAN's shift from spin–orbit coupling, which nothing else has, and a glass's lie in the tails of its bands. Against 10 measured levels of dangling bonds at Si and SiC under SiO₂, HSE06 was 0.58 eV off on average (28% of the gap). That failed our check, as it did no better between like cases than predicting no change. On Si its +1/0 levels were on average 0.31 eV too low (28%), and its 0/−1 levels 0.13 eV too high (12%). On SiC those of a C adatom over a second-layer C, which may not be the measured centre, were 2.01 eV too high (62%). Against 46 measured levels of main-group defects in bulk crystals, placed in the middle of such stacks' channels, HSE06 gave a value for 43, and was 0.13 eV off on average (7% of the gap). That missed our marks, but beat predicting no change between like cases. Against 24 measured levels of transition metals placed likewise, HSE06 was 0.18 eV off on average (13% of the gap). That passed our check. Against 9 measured levels in insulators, which are less surely assigned, HSE06 gave a value for 7, and was 0.54 eV off on average (8% of the insulator's calculated gap), mostly too low. That missed our marks, but beat predicting no change between like cases. Against 36 measured valence offsets at insulators, HSE06 was 0.73 eV off on average (36% of their size), mostly too low. That missed our marks, but beat predicting no change between like cases. HSE06's isotropic hyperfine couplings were a median of 22% from 9 measured ones. That missed our marks, but beat predicting no change between like cases."], "members": [{"member": "1.1 Å into the Si from interface 2, Si(001) under Si₃N₄ (at Si1, which was bonded to two N and two Si)", "note": "In HSE06 these atoms have left their sites in the clean stack, by up to 3.8 Å: in charge +2, Si11; in charge +1, Si13; in charge 0, −1 and −2, Si2, Si11 and Si13. The energies and levels of such a charge include that rearrangement. A cell of twice the area moves HSE06's energy of charge +1 by +0.17 eV, so the values aren't converged to better than that.", "HSE06": 2.88, "HISS": 3.16, "r²SCAN": 2.85}, {"member": "2.5 Å into the Si from interface 2, Si(001) under Si₃N₄ (at Si16, which was bonded to four Si)", "note": "In HSE06 these atoms have left their sites in the clean stack, by up to 2.2 Å: in charge 0 and −1, N214. The energies and levels of such a charge include that rearrangement. In HSE06's charge 0 and −1 the defect's rebonding has left Si194 short of a bond, about 5 Å away and 1.7 Å into the amorphous Si₃N₄ from interface 2, Si(001) under Si₃N₄. A carrier on such an atom counts as staying at the defect, but the place given and the model of the images don't follow it there. A cell of twice the area moves HSE06's energy of charge −1 by +0.18 eV, so the values aren't converged to better than that.", "HSE06": 1.36, "HISS": 1.56, "r²SCAN": 1.24}, {"member": "3.8 Å into the Si from interface 2, Si(001) under Si₃N₄ (at Si21, which was bonded to four Si)", "note": "In r²SCAN charge +2 lies 0.29 eV lower, by its relaxation alone, once the defect has moved to a site nearby, which isn't counted here. In HSE06 these atoms have left their sites in the clean stack, by up to 1.6 Å: in charge +2, +1, 0, −1 and −2, Si13. The energies and levels of such a charge include that rearrangement. A cell of twice the area moves HSE06's energy of charge +2 by +0.16 eV and +1 by +0.18 eV, so the values aren't converged to better than that.", "HSE06": 3.25, "HISS": 3.56, "r²SCAN": 3.1}, {"member": "5.5 Å into the Si from interface 2, Si(001) under Si₃N₄ (at Si32, which was bonded to four Si)", "HSE06": 2.62, "HISS": 3.13, "r²SCAN": 2.55}, {"member": "9.3 Å into the Si from interface 2, Si(001) under Si₃N₄ (at Si59, which was bonded to four Si)", "note": "In r²SCAN charge +2 lies 0.15 eV lower, by its relaxation alone, once the defect has moved to a site nearby, which isn't counted here. In r²SCAN charge +1 lies 0.28 eV lower, by its relaxation alone, once the defect has moved to a site nearby, which isn't counted here. In r²SCAN charge 0 lies 0.34 eV lower, by its relaxation alone, once the defect has moved to a site nearby, which isn't counted here. In r²SCAN charge −1 lies 0.28 eV lower, by its relaxation alone, once the defect has moved to a site nearby, which isn't counted here. In HSE06's charge −1 a neighbouring Si has moved into the vacant site and left its own, which makes another defect. So a level between such a charge and another joins two different defects.", "HSE06": 4.16, "HISS": 4.77, "r²SCAN": 3.95}], "agreement": {"margin": 0.05, "all methods": {"on_each_member's_sign": {"agree": 5, "disagree": 0}, "on_each_pair's_order": {"agree": 9, "disagree": 0, "too_close_to_tell": 1}}, "HISS against HSE06": {"on_each_member's_sign": {"agree": 5, "disagree": 0}, "on_each_pair's_order": {"agree": 9, "disagree": 0, "too_close_to_tell": 1}, "mean_difference": 0.382, "mean_absolute_difference_as_percent_of_the_mean_size": 13.4, "mean_absolute_difference_in_changes_between_members_as_percent_of_their_mean_size": 16.9}, "r²SCAN against HSE06": {"on_each_member's_sign": {"agree": 5, "disagree": 0}, "on_each_pair's_order": {"agree": 10, "disagree": 0}, "mean_difference": -0.116, "mean_absolute_difference_as_percent_of_the_mean_size": 4.1, "mean_absolute_difference_in_changes_between_members_as_percent_of_their_mean_size": 7.1}}}, {"quantity": "the formation energy of charge −1, in eV, with atoms exchanged with their elements and the Fermi level at the valence edge of Si", "methods_and_checks": ["Plane-wave PAW DFT, with waves that fade out about a cutoff of 510 eV and end at 561, the one k-point (¼, ¼, ¼) and 0.01 eV of Gaussian smearing. The meta-GGA r²SCAN and the screened hybrid HSE06 each relaxed all the atoms, at a fixed lattice. Each cell is a periodic stack of 200 to 350 atoms or so, and a charge's images are corrected for in a model of layered dielectrics. Each charge has the lowest form that a search found near that site with the charge kept at the defect. Where a level lies outside the stack's gap, one of its charges is only metastable, and may lie several eV over a form that gives its carrier to the bands. A layer's band edges are calculated apart, in the same functional on a k-mesh, and lined up by the potential at its inner atoms. They are the bulk material's, and lack a thin layer's confinement, though a monolayer's are those of the lone sheet. A crystal's have r²SCAN's shift from spin–orbit coupling, which nothing else has, and a glass's lie in the tails of its bands. Against 10 measured levels of dangling bonds at Si and SiC under SiO₂, HSE06 was 0.58 eV off on average (28% of the gap). That failed our check, as it did no better between like cases than predicting no change. On Si its +1/0 levels were on average 0.31 eV too low (28%), and its 0/−1 levels 0.13 eV too high (12%). On SiC those of a C adatom over a second-layer C, which may not be the measured centre, were 2.01 eV too high (62%). Against 46 measured levels of main-group defects in bulk crystals, placed in the middle of such stacks' channels, HSE06 gave a value for 43, and was 0.13 eV off on average (7% of the gap). That missed our marks, but beat predicting no change between like cases. Against 24 measured levels of transition metals placed likewise, HSE06 was 0.18 eV off on average (13% of the gap). That passed our check. Against 9 measured levels in insulators, which are less surely assigned, HSE06 gave a value for 7, and was 0.54 eV off on average (8% of the insulator's calculated gap), mostly too low. That missed our marks, but beat predicting no change between like cases. Against 36 measured valence offsets at insulators, HSE06 was 0.73 eV off on average (36% of their size), mostly too low. That missed our marks, but beat predicting no change between like cases. HSE06's isotropic hyperfine couplings were a median of 22% from 9 measured ones. That missed our marks, but beat predicting no change between like cases."], "members": [{"member": "1.1 Å into the Si from interface 2, Si(001) under Si₃N₄ (at Si1, which was bonded to two N and two Si)", "note": "In HSE06 these atoms have left their sites in the clean stack, by up to 3.8 Å: in charge +2, Si11; in charge +1, Si13; in charge 0, −1 and −2, Si2, Si11 and Si13. The energies and levels of such a charge include that rearrangement. A cell of twice the area moves HSE06's energy of charge +1 by +0.17 eV, so the values aren't converged to better than that.", "HSE06": 3.4, "HISS": 3.85, "r²SCAN": 3.06}, {"member": "2.5 Å into the Si from interface 2, Si(001) under Si₃N₄ (at Si16, which was bonded to four Si)", "note": "In HSE06 these atoms have left their sites in the clean stack, by up to 2.2 Å: in charge 0 and −1, N214. The energies and levels of such a charge include that rearrangement. In HSE06's charge 0 and −1 the defect's rebonding has left Si194 short of a bond, about 5 Å away and 1.7 Å into the amorphous Si₃N₄ from interface 2, Si(001) under Si₃N₄. A carrier on such an atom counts as staying at the defect, but the place given and the model of the images don't follow it there. A cell of twice the area moves HSE06's energy of charge −1 by +0.18 eV, so the values aren't converged to better than that.", "HSE06": 2.5, "HISS": 2.94, "r²SCAN": 2.05}, {"member": "3.8 Å into the Si from interface 2, Si(001) under Si₃N₄ (at Si21, which was bonded to four Si)", "note": "In r²SCAN charge +2 lies 0.29 eV lower, by its relaxation alone, once the defect has moved to a site nearby, which isn't counted here. In HSE06 these atoms have left their sites in the clean stack, by up to 1.6 Å: in charge +2, +1, 0, −1 and −2, Si13. The energies and levels of such a charge include that rearrangement. A cell of twice the area moves HSE06's energy of charge +2 by +0.16 eV and +1 by +0.18 eV, so the values aren't converged to better than that.", "HSE06": 3.93, "HISS": 4.49, "r²SCAN": 3.57}, {"member": "5.5 Å into the Si from interface 2, Si(001) under Si₃N₄ (at Si32, which was bonded to four Si)", "HSE06": 3.7, "HISS": 4.46, "r²SCAN": 3.33}, {"member": "9.3 Å into the Si from interface 2, Si(001) under Si₃N₄ (at Si59, which was bonded to four Si)", "note": "In r²SCAN charge +2 lies 0.15 eV lower, by its relaxation alone, once the defect has moved to a site nearby, which isn't counted here. In r²SCAN charge +1 lies 0.28 eV lower, by its relaxation alone, once the defect has moved to a site nearby, which isn't counted here. In r²SCAN charge 0 lies 0.34 eV lower, by its relaxation alone, once the defect has moved to a site nearby, which isn't counted here. In r²SCAN charge −1 lies 0.28 eV lower, by its relaxation alone, once the defect has moved to a site nearby, which isn't counted here. In HSE06's charge −1 a neighbouring Si has moved into the vacant site and left its own, which makes another defect. So a level between such a charge and another joins two different defects.", "HSE06": 4.86, "HISS": 5.62, "r²SCAN": 4.43}], "agreement": {"margin": 0.05, "all methods": {"on_each_member's_sign": {"agree": 5, "disagree": 0}, "on_each_pair's_order": {"agree": 9, "disagree": 0, "too_close_to_tell": 1}}, "HISS against HSE06": {"on_each_member's_sign": {"agree": 5, "disagree": 0}, "on_each_pair's_order": {"agree": 9, "disagree": 0, "too_close_to_tell": 1}, "mean_difference": 0.594, "mean_absolute_difference_as_percent_of_the_mean_size": 16.2, "mean_absolute_difference_in_changes_between_members_as_percent_of_their_mean_size": 18.1}, "r²SCAN against HSE06": {"on_each_member's_sign": {"agree": 5, "disagree": 0}, "on_each_pair's_order": {"agree": 10, "disagree": 0}, "mean_difference": -0.39, "mean_absolute_difference_as_percent_of_the_mean_size": 10.6, "mean_absolute_difference_in_changes_between_members_as_percent_of_their_mean_size": 5.5}}}, {"quantity": "the formation energy of charge −2, in eV, with atoms exchanged with their elements and the Fermi level at the valence edge of Si", "methods_and_checks": ["Plane-wave PAW DFT, with waves that fade out about a cutoff of 510 eV and end at 561, the one k-point (¼, ¼, ¼) and 0.01 eV of Gaussian smearing. The meta-GGA r²SCAN and the screened hybrid HSE06 each relaxed all the atoms, at a fixed lattice. Each cell is a periodic stack of 200 to 350 atoms or so, and a charge's images are corrected for in a model of layered dielectrics. Each charge has the lowest form that a search found near that site with the charge kept at the defect. Where a level lies outside the stack's gap, one of its charges is only metastable, and may lie several eV over a form that gives its carrier to the bands. A layer's band edges are calculated apart, in the same functional on a k-mesh, and lined up by the potential at its inner atoms. They are the bulk material's, and lack a thin layer's confinement, though a monolayer's are those of the lone sheet. A crystal's have r²SCAN's shift from spin–orbit coupling, which nothing else has, and a glass's lie in the tails of its bands. Against 10 measured levels of dangling bonds at Si and SiC under SiO₂, HSE06 was 0.58 eV off on average (28% of the gap). That failed our check, as it did no better between like cases than predicting no change. On Si its +1/0 levels were on average 0.31 eV too low (28%), and its 0/−1 levels 0.13 eV too high (12%). On SiC those of a C adatom over a second-layer C, which may not be the measured centre, were 2.01 eV too high (62%). Against 46 measured levels of main-group defects in bulk crystals, placed in the middle of such stacks' channels, HSE06 gave a value for 43, and was 0.13 eV off on average (7% of the gap). That missed our marks, but beat predicting no change between like cases. Against 24 measured levels of transition metals placed likewise, HSE06 was 0.18 eV off on average (13% of the gap). That passed our check. Against 9 measured levels in insulators, which are less surely assigned, HSE06 gave a value for 7, and was 0.54 eV off on average (8% of the insulator's calculated gap), mostly too low. That missed our marks, but beat predicting no change between like cases. Against 36 measured valence offsets at insulators, HSE06 was 0.73 eV off on average (36% of their size), mostly too low. That missed our marks, but beat predicting no change between like cases. HSE06's isotropic hyperfine couplings were a median of 22% from 9 measured ones. That missed our marks, but beat predicting no change between like cases."], "members": [{"member": "1.1 Å into the Si from interface 2, Si(001) under Si₃N₄ (at Si1, which was bonded to two N and two Si)", "note": "In HSE06 these atoms have left their sites in the clean stack, by up to 3.8 Å: in charge +2, Si11; in charge +1, Si13; in charge 0, −1 and −2, Si2, Si11 and Si13. The energies and levels of such a charge include that rearrangement. A cell of twice the area moves HSE06's energy of charge +1 by +0.17 eV, so the values aren't converged to better than that.", "HSE06": 4.27, "HISS": 5.06, "r²SCAN": 3.68}, {"member": "3.8 Å into the Si from interface 2, Si(001) under Si₃N₄ (at Si21, which was bonded to four Si)", "note": "In r²SCAN charge +2 lies 0.29 eV lower, by its relaxation alone, once the defect has moved to a site nearby, which isn't counted here. In HSE06 these atoms have left their sites in the clean stack, by up to 1.6 Å: in charge +2, +1, 0, −1 and −2, Si13. The energies and levels of such a charge include that rearrangement. A cell of twice the area moves HSE06's energy of charge +2 by +0.16 eV and +1 by +0.18 eV, so the values aren't converged to better than that.", "HSE06": 5.19, "HISS": 6.1, "r²SCAN": 4.59}, {"member": "5.5 Å into the Si from interface 2, Si(001) under Si₃N₄ (at Si32, which was bonded to four Si)", "HSE06": 5.0, "HISS": 6.13, "r²SCAN": 4.38}, {"member": "9.3 Å into the Si from interface 2, Si(001) under Si₃N₄ (at Si59, which was bonded to four Si)", "note": "In r²SCAN charge +2 lies 0.15 eV lower, by its relaxation alone, once the defect has moved to a site nearby, which isn't counted here. In r²SCAN charge +1 lies 0.28 eV lower, by its relaxation alone, once the defect has moved to a site nearby, which isn't counted here. In r²SCAN charge 0 lies 0.34 eV lower, by its relaxation alone, once the defect has moved to a site nearby, which isn't counted here. In r²SCAN charge −1 lies 0.28 eV lower, by its relaxation alone, once the defect has moved to a site nearby, which isn't counted here. In HSE06's charge −1 a neighbouring Si has moved into the vacant site and left its own, which makes another defect. So a level between such a charge and another joins two different defects.", "HSE06": 5.78, "HISS": 6.91, "r²SCAN": 5.13}], "agreement": {"margin": 0.05, "all methods": {"on_each_member's_sign": {"agree": 4, "disagree": 0}, "on_each_pair's_order": {"agree": 5, "disagree": 0, "too_close_to_tell": 1}}, "HISS against HSE06": {"on_each_member's_sign": {"agree": 4, "disagree": 0}, "on_each_pair's_order": {"agree": 5, "disagree": 0, "too_close_to_tell": 1}, "mean_difference": 0.99, "mean_absolute_difference_as_percent_of_the_mean_size": 19.6, "mean_absolute_difference_in_changes_between_members_as_percent_of_their_mean_size": 26.3}, "r²SCAN against HSE06": {"on_each_member's_sign": {"agree": 4, "disagree": 0}, "on_each_pair's_order": {"agree": 6, "disagree": 0}, "mean_difference": -0.615, "mean_absolute_difference_as_percent_of_the_mean_size": 12.2, "mean_absolute_difference_in_changes_between_members_as_percent_of_their_mean_size": 4.2}}}]}